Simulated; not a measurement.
{"formula": "NiMn4O8", "space_group": "C2/m", "property": "surface energy and band edges", "of": {"face": "(3 1 -2)", "termination": "O, with O at 0.20 Å and Mn at 0.47 Å beneath it as cut"}, "method": {"name": "r²SCAN+U (U = 2.4 eV on Ni and 1.7 eV on Mn) on a slab, with HSE06 for the band edges that are marked so", "program": "dft", "known_error": "Magnets with a gap are untested, and on ten faces of other crystals ionisation energies were on average 0.8 eV too low in r²SCAN and 0.4 eV off in HSE06, and up to 1.7 and 1.1 too low. No slab in those tests had a U."}, "notes": ["The slab was started in the crystal's magnetic order, and no other was tried at the face.", "The band edges are the crystal's own, and leave out the face's states in the gap.", "The moments are sizes, for each element's outermost atoms, however deep those lie. Each is within a sphere whose radius is about 0.4 of its atom's shortest bond, so a change in that bond at the face changes the value by that alone.", "The cut breaks 7.2 Mn–O (1.91 to 1.92 Å) and 7.2 Ni–O (2.07 to 2.10 Å) bonds per nm², for the two new faces together.", "The slab is bare and stoichiometric. A learned potential (PET-OMat) chose its cut and starting positions, from which r²SCAN+U relaxed it, with its middle held. A reconstruction may have been missed.", "The remaining notes are on the crystal's structure and ground state.", "In our tests on oxides, the gap in r²SCAN with a U missed measured ones by 0.5 eV on average, and was about as often too wide as too narrow.", "r²SCAN+U can choose the wrong magnetic order, or give one to a crystal that really has none."], "caution": "Some of these results are doubtful; see the notes after them.", "values": {"surface_energy_J_per_m2": 0.91, "ionisation_energy_eV": 6.35, "electron_affinity_eV": 4.87, "ionisation_energy_hse06_eV": 7.2, "electron_affinity_hse06_eV": 4.47, "gap_at_face_eV": 1.07, "empty_surface_states_below_conduction_bottom_eV": 0.41, "tensile_surface_stress_averaged_over_directions_N_per_m": 2.4, "outer_atoms_move_out_from_slab_middle_A": {"O": -0.1}, "moment_within_spheres_of_topmost_atoms_μB": {"Mn": 3.34, "Ni": 1.61}, "their_moment_within_spheres_in_the_crystal_μB": {"Mn": 3.33, "Ni": 1.66}}, "structure": {"cell": {"a": 9.719, "b": 5.674, "c": 6.759, "beta": 128.57}, "sites": [["Ni", "2a", 0, 0, 0], ["Mn", "4h", 0, 0.2521, 0.5], ["Mn", "4i", 0.2714, 0, 0.0047], ["O", "4i", 0.0196, 0, 0.7073], ["O", "4i", 0.4997, 0, 0.6912], ["O", "8j", 0.2074, 0.2308, 0.1422]], "relaxed_in": "r²SCAN+U (U = 2.4 eV on Ni and 1.7 eV on Mn)", "starting_structure": "a calculated one from the Alexandria database", "slab": {"atoms": 78, "thickness_A": 15.8, "surface_cell": {"a": 6.03, "b": 9.51, "gamma": 105.6}}}, "ground_state": {"method": "r²SCAN+U", "program": "dft", "energy_above_hull_meV_per_atom": 61, "magnetic_order": "ferrimagnetic"}, "notes_on_the_results": {"notes": ["In HSE06 the crystal and the slab may have their open shells in different states, so its band edges are less sure.", "In the slab's middle, the orbitals that have a U started from the crystal's own filling. Near its faces they went on from a thinner slab's, which had started from that too. The free atoms were slightly shaken. Some or all of the outer Mn ions ended in another filling than the crystal's. The outer ions' other fillings weren't searched, and one may lie lower.", "The remaining notes are on the crystal's structure and ground state.", "Learned potentials relaxed some other structures of this formula and put them higher, and DFT didn't calculate them, so one may still be lower."]}, "run_times": {"this_property": ["The learned potential PET-OMat, first guess at the structure, which DFT may not use (13 atoms): 10 s on 4 vCPUs (Intel Xeon).", "The learned potential PET-OMat, screening and relaxations of candidate slabs, 4 runs (at most 96 atoms): from 79 s (1 face) to 4.4 min (14 faces) on 16 vCPUs (AMD EPYC), summing to 8.9 min.", "r²SCAN+U single point, 16 runs (spin-polarised): from 17 s (26 atoms, 40 k-points) to 7.3 min (130 atoms, 8 k-points, cell with vacuum) on 16 vCPUs, summing to 33 min.", "r²SCAN+U single point, 3 runs (13 atoms, spin-polarised): from 26 s (80 k-points) to 32 s (84 k-points) on 4 vCPUs (Intel Xeon), summing to 89 s.", "r²SCAN+U single point (130 atoms, 54 k-points, spin-polarised, cell with vacuum): 33 min on 32 vCPUs (Intel Xeon).", "r²SCAN+U relaxation in a fixed cell, 9 runs (spin-polarised): from 19 s (13 atoms, 84 k-points, 5 steps) to 4.7 min (130 atoms, 6 k-points, cell with vacuum, 6 steps) on 16 vCPUs, summing to 17 min.", "r²SCAN+U single point with band energies, 3 runs (spin-polarised, cell with vacuum): from 3.0 min (65 atoms, 12 k-points, bands at 29 k-points) to 7.5 min (130 atoms, 8 k-points, bands at 17 k-points) on 16 vCPUs, summing to 17 min.", "r²SCAN+U single point with band energies (13 atoms, 45 k-points, bands at 1 k-point, spin-polarised): 18 s on 4 vCPUs (Intel Xeon).", "HSE06 single point with band energies (13 atoms, 45 k-points, bands at 4 k-points, spin-polarised): 24 s on 16 vCPUs (AMD EPYC).", "HSE06 single point, 2 runs (spin-polarised, cell with vacuum): 31 min (39 atoms, 6 k-points) and 68 min (52 atoms, 4 k-points) on 16 vCPUs.", "HSE06 single point (78 atoms, 4 k-points, spin-polarised, cell with vacuum): 75 min on 32 vCPUs (AMD EPYC).", "Together these used 105 vCPU-hours.", "These runs were for 5 cuts of its faces together."]}}